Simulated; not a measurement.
{"formula": "Ba3As2", "space_group": "P-3m1", "property": "relaxed structure and formation energy", "method": {"name": "r²SCAN+rVV10", "program": "dft"}, "notes": ["A learned potential took the relaxation's first steps, and DFT finished it. No distortion of lower symmetry was looked for, except any that an order of spins or orbitals brings, so the crystal may be unstable against one.", "The hull is built from a list of measured and predicted phases of these elements, in the same method. Most of those were relaxed by a learned potential and then loosely by DFT, which in a few left the potential's cell as it was.", "A label such as Ba1 counts that element's sites, in the structure's order.", "The formation energy is relative to bcc Ba and grey As."], "caution": "Some of these results are doubtful; see the notes after them.", "values": {"formation_energy_eV_per_atom": -1.328, "energy_above_hull_meV_per_atom": 25, "cohesive_energy_eV_per_atom": 3.89, "band_gap_eV": 0.47, "gap_is_direct": false, "least_direct_gap_eV": 0.65, "density_g_per_cm3": 4.98, "volume_Å3_per_atom": 37.45, "magnetic_order": "none", "dimensions_of_bonding": 3, "is_polar": false, "nearest_neighbours_Å": {"Ba–As": 3.27}, "neighbours": {"Ba1": "6 As at 3.55 Å", "Ba2": "5 As (3 at 3.27, 1 at 3.37 and 1 at 3.62 Å) [BaAs₅ trigonal bipyramid]", "As": "8 Ba at 3.27 to 3.62 Å"}, "shortest_distances_of_other_pairs_Å": {"Ba–Ba": 3.85}, "lowest_mixture_of_other_formulas": [{"formula": "Ba20As13", "space_group": "Fdd2", "share_of_atoms": 0.88, "formation_energy_eV_per_atom": -1.345, "structure_is_from": "the Materials Project"}, {"formula": "Ba5As4", "space_group": "Cmce", "share_of_atoms": 0.12, "formation_energy_eV_per_atom": -1.375, "structure_is_by_analogy": true}], "energy_above_that_mixture_meV_per_atom": 20}, "measured": ["Measured on Ba3As2 (phase not stated): density 4.1 g/cm³ (288 K)."], "structure": {"cell": {"a": 5.563, "c": 6.985}, "sites": [["Ba", "1a", 0, 0, 0], ["Ba", "2d", "1/3", "2/3", 0.3026], ["As", "2d", "1/3", "2/3", 0.7849]], "relaxed_in": "r²SCAN+rVV10", "before_relaxation": {"source": "a calculated one from the Alexandria database", "space_group": "P-3m1", "cell": {"a": 5.615, "c": 7.158}, "sites": [["Ba", "1a", 0, 0, 0], ["Ba", "2d", "1/3", "2/3", 0.3073], ["As", "2d", "1/3", "2/3", 0.7842]]}}, "notes_on_the_results": {"notes": ["With a gap as narrow as this crystal's, r²SCAN+rVV10 can put the wrong valley lowest, as it does in Ge.", "Through its 6 As, Ba1 shares faces with 6 Ba, edges with 6 Ba, and corners with 12 Ba (Ba–As–Ba 115 to 166°). Through its 5 As, Ba2 shares faces with 3 Ba, edges with 6 Ba, and corners with 14 Ba (Ba–As–Ba 115 to 180°).", "The crystal lies 25 meV per atom above another structure of this formula, one built by analogy with a form of Ba₃P₂, in space group I-42d. That structure has a formation energy of −1.353 eV per atom and 37.1 Å³ per atom, and is listed with 40 atoms in its primitive cell. On its own mesh of k-points, that structure's gap is 0.3 eV in r²SCAN+rVV10 (a full calculation, which looks between those k-points, may find it up to 1 eV narrower, or closed).", "No moments survive from a start with parallel spins.", "The band gap is indirect, from Γ to K. The least direct gap lies at K.", "In r²SCAN+rVV10, a gap as narrow as this crystal's is often half the real one, or less."], "on_the_method": {"known_error": "On compounds with a large volume per atom in our tests, it missed measured formation enthalpies by 0.06 eV per atom and volumes by 1.7% on average. Its competing phases and elements may have used any of our builds. Put on one zero, their energies agreed within 0.13 meV per atom in nine of ten, but about one magnetic run in fifty ended in another state."}}, "run_times": {"relaxation_and_ground_state": ["The learned potential PET-MAD, first guess at the structure, which DFT may not use (5 atoms): 11 s on 4 vCPUs (AMD EPYC).", "r²SCAN+rVV10 single point (5 atoms, 4×4×4 k-mesh, spin-polarised): 10 s on 4 vCPUs (AMD EPYC).", "r²SCAN+rVV10 relaxation (5 atoms, 108 k-points, 6 steps): 11 s on 4 vCPUs (AMD EPYC).", "r²SCAN+rVV10 relaxation (5 atoms, 288 k-points, 2 steps): 5 s on 16 vCPUs (AMD EPYC).", "r²SCAN+rVV10 single point with band energies, 3 runs (5 atoms, 144 k-points): from 6 s (bands at 11 k-points) to 13 s (bands at 105 k-points) on 4 vCPUs (AMD EPYC), summing to 27 s.", "Together these used 5.3 vCPU-minutes."]}}